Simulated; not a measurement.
{"formula": "LaMoON2", "space_group": "P2_1/c", "property": "band gap", "method": {"name": "HSE06, without phonons or spin–orbit coupling", "program": "dft", "known_error": "In our tests HSE06 closed several narrow gaps, of up to 0.3 eV, and an optical one of 0.75 eV. A zero can also be false where the real crystal has a lower symmetry."}, "notes": ["The calculation keeps the crystal's symmetry, so it could miss a gap that needs orbitals or charges to order, or atoms to pair."], "structure": {"cell": {"a": 7.929, "b": 7.944, "c": 11.314, "beta": 134.43}, "sites": [["La", "4e", 0.0198, 0.2383, 0.0085], ["La", "4e", 0.479, 0.7369, 0.4894], ["Mo", "4e", 0.0276, 0.0022, 0.2674], ["Mo", "4e", 0.4924, 0.5044, 0.2326], ["O", "4e", 0.2089, 0.5254, 0.5], ["O", "4e", 0.2974, 0.0223, 0.7975], ["N", "4e", 0.0033, 0.7492, 0.2313], ["N", "4e", 0.2212, 0.5206, 0.9998], ["N", "4e", 0.2872, 0.0173, 0.287], ["N", "4e", 0.4923, 0.2481, 0.2258]], "relaxed_in": "r²SCAN", "starting_structure": "a calculated one from the Open Quantum Materials Database"}, "values": {"band_gap_eV": 0.0}, "ground_state": {"method": "r²SCAN", "program": "dft", "energy_above_hull_meV_per_atom": 0, "band_gap_eV": 0.0, "magnetic_order": "none"}, "run_times": {"this_property": ["HSE06 single point with band energies (40 atoms, 36 k-points, bands at 8 k-points): 69 s on 32 vCPUs (AMD EPYC).", "HSE06 single point (40 atoms, 36 k-points): 53 s on 32 vCPUs (AMD EPYC).", "Together these used 65 vCPU-minutes."]}}